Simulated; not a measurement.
{"formula": "Pb9O4Br10", "space_group": "P4/n", "property": "surface energy and band edges", "of": {"face": "(0 0 1)", "termination": "half a plane of Br, with 5 Br at 1.03 Å beneath it as cut"}, "method": {"name": "r²SCAN+rVV10 on a slab, with HSE06 for the band edges that are marked so", "program": "dft", "known_error": "In our tests on ten faces, ionisation energies were on average 0.4 eV off in HSE06 and 0.8 in r²SCAN, and up to 1.1 and 1.7 too low (MgO), and seven faces' affinities 0.3 and 0.4 eV off on average, and up to 0.9 and 1.2; the surface energy is untested."}, "notes": ["The band edges are the crystal's own, and leave out the face's states in the gap.", "The cut leaves half of one plane on each side, and a face that ends in a whole plane can have very different values.", "The cut breaks 12.0 Pb–Br (2.78 to 3.48 Å) bonds per nm², besides 5.3 Pb–Br (3.62 Å) and 2.7 O–Br (3.43 Å) contacts, for the two new faces together.", "The slab is bare and stoichiometric. A learned potential (PET-OMat) chose its cut and starting positions, from which r²SCAN+rVV10 relaxed it, with its middle held. A reconstruction may have been missed.", "The remaining notes are on the crystal's structure and ground state.", "The gap in r²SCAN+rVV10 is typically 20 to 30% too narrow, by our tests.", "With spin–orbit coupling a gap in r²SCAN+rVV10 is usually too narrow, so it needn't be nearer the real one than the gap without."], "caution": "The crystal's structure or ground state is in some doubt; see the notes after the results.", "structure": {"origin_choice": 2, "cell": {"a": 12.263, "c": 8.308}, "sites": [["Pb", "2c", 0.25, 0.25, 0.2173], ["Pb", "8g", 0.0081, 0.6778, 0.1881], ["Pb", "8g", 0.1093, 0.6977, 0.6462], ["O", "8g", 0.1403, 0.7063, 0.3739], ["Br", "2a", 0.25, 0.75, 0], ["Br", "2c", 0.25, 0.25, 0.8821], ["Br", "8g", 0.0421, 0.1228, 0.1253], ["Br", "8g", 0.0657, 0.1283, 0.5806]], "relaxed_in": "r²SCAN+rVV10", "starting_structure": "a calculated one from the Materials Project", "slab": {"atoms": 138, "thickness_A": 24.9, "surface_cell": {"a": 12.26, "b": 12.26, "gamma": 90.0}}}, "values": {"surface_energy_J_per_m2": 0.34, "ionisation_energy_eV": 6.8, "electron_affinity_eV": 3.7, "ionisation_energy_hse06_eV": 7.15, "electron_affinity_hse06_eV": 3.52, "gap_at_face_eV": 2.98, "filled_surface_states_above_valence_top_eV": 0.12, "tensile_surface_stress_averaged_over_directions_N_per_m": 0.6, "outer_atoms_move_out_from_slab_middle_A": {"Br": -0.2}}, "ground_state": {"method": "r²SCAN+rVV10", "program": "dft", "energy_above_hull_meV_per_atom": 0, "magnetic_order": "none"}, "notes_on_the_results": {"notes": ["The values leave out spin–orbit coupling, which takes the crystal's gap from 3.10 to 2.54 eV, and can move both band edges.", "Another cut of this face gives 0.35 J/m².", "The remaining notes are on the crystal's structure and ground state.", "The ground state's band edges weren't searched for again with spin–orbit coupling, so its gap with that may be too wide."]}, "run_times": {"this_property": ["The learned potential PET-OMat, first guess at the structure, which DFT may not use (46 atoms): 12 s on 4 vCPUs (AMD EPYC).", "The learned potential PET-OMat, screening and relaxations of candidate slabs, 4 runs: from 2.9 min (at most 128 atoms, 1 face) to 14 min (at most 200 atoms, 8 faces) on 16 vCPUs (AMD EPYC), summing to 28 min.", "r²SCAN+rVV10 relaxation in a fixed cell, 12 runs (cell with vacuum): from 74 s (92 atoms, 2 k-points, 10 steps) to 6.4 min (138 atoms, 2 k-points, 9 steps) on 16 vCPUs, summing to 32 min.", "r²SCAN+rVV10 single point, 26 runs: from 10 s (46 atoms, 2 k-points, cell with vacuum) to 9.1 min (138 atoms, 28 k-points, cell with vacuum) on 16 vCPUs, summing to 42 min.", "r²SCAN+rVV10 single point with band energies, 7 runs: from 13 s (46 atoms, 8 k-points, bands at 1 k-point) to 6.4 min (92 atoms, 6 k-points, bands at 17 k-points, cell with vacuum) on 16 vCPUs, summing to 26 min.", "HSE06 single point with band energies (46 atoms, 4 k-points, bands at 2 k-points): 49 s on 32 vCPUs (Intel Xeon).", "HSE06 single point, 6 runs (cell with vacuum): from 48 s (46 atoms, 2 k-points) to 7.3 min (92 atoms, 2 k-points) on 16 vCPUs, summing to 16 min.", "Together these used 39 vCPU-hours.", "These runs were for 7 cuts of its faces together."]}}